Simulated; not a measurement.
{"formula": "SrGeSe2", "space_group": "Pmc2_1", "property": "large polarons", "method": {"name": "r²SCAN+rVV10, by Fröhlich's model and Feynman's solution of it, from the band masses, the Born charges and the vibrations at Γ, with the response to a field in r²SCAN", "program": "dft", "known_error": "In our tests on six simple semiconductors and halides, the electrons' coupling lay within 20% of the value that follows from measurements in five (listed by Devreese, arXiv:cond-mat/0004497) and was half of it in CuCl (whose measured phonon we took from memory), and holes, edges of d or f bands and compounds of Pb, Bi or Po weren't tested."}, "notes": ["Spin–orbit coupling is left out. Where an edge is made of the levels of Se, other than s levels, it can change that carrier's mass severalfold, and the other values change with the mass.", "Masses are in electron masses, at the polar phonons' energy from each band edge, and α is the Fröhlich coupling. The model leaves out short-range forces, which can trap a carrier whatever its α.", "Here k is in the reciprocal vectors of the cell that is given."], "caution": "Some of these results are doubtful; see the notes after them.", "values": {"electron_frohlich_coupling": 1.02, "electron_polaron_binding_meV": 22, "electron_polaron_mass_m_e": 0.45, "hole_frohlich_coupling": 1.05, "hole_polaron_binding_meV": 23, "hole_polaron_mass_m_e": 0.57, "mean_longitudinal_polar_phonon_meV": 21}, "structure": {"cell": {"a": 4.204, "b": 4.282, "c": 11.469}, "sites": [["Sr", "2a", 0, 0.2165, 0], ["Ge", "2b", 0.5, 0.3665, 0.2294], ["Se", "2a", 0, 0.2639, 0.718], ["Se", "2b", 0.5, 0.2851, 0.4377]], "relaxed_in": "r²SCAN+rVV10", "starting_structure": "a calculated one from the Open Quantum Materials Database"}, "ground_state": {"method": "r²SCAN+rVV10", "program": "dft", "energy_above_hull_meV_per_atom": 42, "magnetic_order": "none"}, "notes_on_the_results": {"notes": ["ε∞ is 9.65 and ε₀ is 22.4, and 1/ε∞ − 1/ε₀, as a mean over directions, is 0.0555. The longitudinal polar modes that screen most lie between 15 and 31 meV.", "Electrons, at the zone-boundary point k = (0, 0.5, 0): the conductivity mass is 0.37, and α uses ⟨√m⟩² = 0.51. Summed over the polar modes, α is 1.02, and with a mean phonon of 22 meV the length √(ħ/2mω) is 18.5 Å. The polaron is bound by 22.3 meV, and its mass is 0.45. With the band's anisotropy, the coupling adds to the polaron's mass, to first order, as α = 1.20 would in a round band. By direction and band, the masses run from about 0.22 to 1.1 or more, so one mass stands for them only roughly.", "Holes, at a point near k = (0.07, 0.49, 0.02): the conductivity mass is 0.46, and α uses ⟨√m⟩² = 0.56, over 2 bands. Summed over the polar modes, α is 1.05, and with a mean phonon of 21 meV the length √(ħ/2mω) is 17.8 Å. The polaron is bound by 22.9 meV, and its mass is 0.57. By direction and band, the masses run from about 0.14 to 0.88 or more, so one mass stands for them only roughly. Another valley at the zone-boundary point k = (0.5, 0, 0), 0.12 eV further from the gap, is left out.", "Each band within 0.12 eV of an edge is calculated out to 0.4 Å⁻¹ from it, and interpolated smoothly between the calculated directions. The conductivity mass is from the carriers' mean squared speed in those bands, by Boltzmann's weights. Their kT is set to two fifths of the phonons' energy, so that a parabolic band's current would be carried at that energy.", "For the coupling and the range of masses, a band is taken as a parabola in each direction, which understates α and the polaron's mass where it flattens further out. Where it doesn't reach the phonons' energy, the parabola is fitted where it comes nearest to that, and is rough. In the coupling, a split-off band counts by its Boltzmann factor at 300 K, or is left out if it's over 0.04 eV away and flat in some direction. A polaron's mass is the conductivity mass times the factor that Feynman's whole solution gives for the ellipsoid that best fits its band.", "With so narrow a calculated gap, ε∞ and a light band's mass can be far off, and the polarons' values with them.", "The remaining notes are on the crystal's structure and ground state.", "At its size, the gap in r²SCAN+rVV10 is typically 20 to 40% too narrow, by our tests, and can be under half the real one."]}, "run_times": {"this_property": ["r²SCAN+rVV10 finite-difference Γ-point phonons with their ground state (8 atoms, 100 k-points): 82 s on 4 vCPUs (AMD EPYC 9R45).", "r²SCAN DFPT permittivity and Born charges with their ground state (8 atoms, 100 k-points, 864-point k-mesh for the density and further k-points of its own for the field's response): 2.6 min on 4 vCPUs (Intel Xeon 6975P-C).", "r²SCAN+rVV10 single point with band energies, 6 runs (8 atoms, 50 k-points): from 16 s (bands at 1 k-point) to 41 s (bands at 56 k-points) on 4 vCPUs (Intel Xeon), summing to 2.2 min.", "r²SCAN+rVV10 single point with band energies (8 atoms, 50 k-points, bands at 393 k-points): 17 s on 16 vCPUs (Intel Xeon).", "r²SCAN+rVV10 single point with band energies (8 atoms, 50 k-points, bands at 169 k-points): 45 s on 4 vCPUs (Intel Xeon).", "Together these used 32 vCPU-minutes."]}}